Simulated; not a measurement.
{"formula": "MnFe5Al4", "space_group": "Pmm2", "property": "magnetic ground state among collinear orders", "method": {"name": "r²SCAN", "program": "dft", "known_error": "On metals of V to Ni other than oxides and halides in our tests, it told rightly whether a magnet has a net moment or is an antiferromagnet in 82 of 96, made strong magnets' net moments 14% too large on average, and gave moments to 13 of 22 that have no magnetic order. Its competing phases and elements may have used one too. Put on one zero, their energies agreed within 0.13 meV per atom in nine of ten, but about one magnetic run in fifty ended in another state."}, "notes": ["The moments are spins alone, and a site's is that within a sphere whose radius is about 0.4 of its atom's shortest bond.", "A label such as Fe1 counts that element's sites, in the structure's order.", "r²SCAN puts the magnetic metals Cr, Fe and Co too low in energy beside many of their compounds, so one that has been made can seem unstable, most of all where that element is among its competing phases.", "r²SCAN can give a metal moments that are too large, or that the real one lacks, and can choose the wrong order."], "caution": "Some of these results are doubtful; see the notes after them.", "structure": {"cell": {"a": 2.622, "b": 13.083, "c": 3.736}, "sites": [["Mn", "1a", 0, 0, 0], ["Fe", "1d", 0.5, 0.5, 0.4953], ["Fe", "2h", 0.5, 0.1012, 0.4947], ["Fe", "2h", 0.5, 0.3004, 0.4968], ["Al", "2g", 0, 0.1976, 0.997], ["Al", "2g", 0, 0.3993, 0.9954]], "relaxed_in": "r²SCAN", "starting_structure": "a calculated one from the Alexandria database"}, "values": {"magnetic_order": "antiferromagnetic", "kind_of_order_is_decided_in_this_method": true, "net_moment_μB_per_formula_unit": 0.0, "site_moments_μB": {"Mn": [3.49, -3.49], "Fe1": [2.49, -2.49], "Fe2": [2.56, -2.56], "Fe3": [2.5, -2.5]}, "list_of_orders": [{"order": "the ground state's order (spins opposed in none of the Fe2–Fe3 pairs at 2.56 Å, half of the Fe2–Mn pairs at 2.64 Å, none of the Fe2–Fe2 pairs at 2.74 Å, none of the Fe1–Fe3 pairs at 2.75 Å and half of the Mn–Mn pairs at 3.19 Å)", "energy_meV_per_magnetic_atom": -35}, {"order": "spins opposed in none of the Fe2–Fe3 pairs at 2.56 Å, half of the Fe2–Mn pairs at 2.64 Å, none of the Fe2–Fe2 pairs at 2.74 Å, none of the Fe1–Fe3 pairs at 2.75 Å and all of the Mn–Mn pairs at 3.19 Å", "energy_meV_per_magnetic_atom": -20}, {"order": "spins opposed in none of the Fe2–Fe3 pairs at 2.56 Å, half of the Fe2–Mn pairs at 2.64 Å, all of the Fe2–Fe2 pairs at 2.74 Å, none of the Fe1–Fe3 pairs at 2.75 Å and all of the Mn–Mn pairs at 3.19 Å", "energy_meV_per_magnetic_atom": -10.4}, {"order": "parallel spins", "energy_meV_per_magnetic_atom": 0}, {"order": "spins opposed in all of the Fe2–Fe3 pairs at 2.56 Å, none of the Fe2–Mn pairs at 2.64 Å, none of the Fe2–Fe2 pairs at 2.74 Å, none of the Fe1–Fe3 pairs at 2.75 Å and none of the Mn–Mn pairs at 3.19 Å", "energy_meV_per_magnetic_atom": 33}, {"order": "Fe opposed to Mn (spins opposed in none of the Fe2–Fe3 pairs at 2.56 Å, all of the Fe2–Mn pairs at 2.64 Å, none of the Fe2–Fe2 pairs at 2.74 Å, none of the Fe1–Fe3 pairs at 2.75 Å and none of the Mn–Mn pairs at 3.19 Å)", "energy_meV_per_magnetic_atom": 46}]}, "ground_state": {"method": "r²SCAN", "program": "dft", "energy_above_hull_meV_per_atom": 81}, "notes_on_the_results": {"notes": ["By their coarse meshes of k-points, the list's energies can be several meV off.", "In a separate calculation of its elastic constants at 0 K, a strain lowered the structure's energy, so it came out mechanically unstable. These values are for it undistorted.", "The crystal's structure is within 0.1 Å of space group Pmmm.", "The crystal's relaxation began in space group P4/mmm with 10 atoms in the primitive cell, and didn't keep that symmetry.", "Spins are parallel out to 2.62 Å, and opposed in all of the Fe2–Mn pairs at 2.65 Å and in none of the Fe2–Fe3 pairs at 3.70 Å. The spins form (001) layers 1.9 Å apart, two up and two down. In the usual tetragonal axes of the undistorted crystal, they are (100) layers.", "This is the lowest state found from 63 collinear starts. The list's distances and energies, per Mn or Fe atom, are from rougher runs with fewer k-points, on one structure from earlier in the search, far from the final one. With the two compared states relaxed and with the full k-points, this state lies 125 meV per Mn or Fe atom below parallel spins. The list leaves out further states, from +7.5 up.", "This order ends lower than in the list, after a relaxation that strains the crystal by up to 19.6% and shifts atoms by up to 0.09 Å.", "A start with parallel spins that is relaxed from this order's structure ends 49 meV per Mn or Fe atom above it. So the larger difference holds a change of structure, and isn't only a coupling of the spins."]}}